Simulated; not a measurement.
{"material": "amorphous Al₂Zn₂O₅ on monolayer MoS₂", "family": "amorphous insulators on monolayer channels", "design": {"channel": "MoS2", "host": "Zn", "guest": "Al", "share": 0.5, "nitrogen": 0}, "what": "one cell of amorphous Al₂Zn₂O₅", "formula": "Al30Zn30O75", "method": "Quenched from the melt with the learned potential PET-MAD, which also gave the vibrations, and relaxed with its cell in r²SCAN (our DFT code). The gap with vibrations is from one snapshot, so its difference from the gap at rest is noisy. A gap is at Γ. It passes over one filled level for every 20 anions, and up to as many empty ones that are spread over fewer than ten atoms. The optical permittivity is from r²SCAN in VASP.", "check_against_measurements": {"summary": "This method failed its check, against 20 barriers for holes by photoemission on MoS₂ and WS₂ of one or more layers. A change of insulator was 1.31 eV off (root mean square), where 0.5 was allowed and predicting no change gives 1.28. The values were 1.0 eV off, and the worst, one each of TiO₂ and ZnO, 2.5 eV. Three changes of channel on silica were 0.95 eV off, against 0.57. Six conduction edges by internal photoemission were from 0.4 eV too low to 1.4 eV too high. These figures are from before hydrogen was tethered to the anions in the melt. The channel's gap, which the barrier for electrons subtracts, is unchecked, as are the density, the permittivity and the bonds.", "properties": {}}, "caveats": ["By our own rule, a cell is partly crystallised if its cations' strongest Bragg peak is over half a perfect crystal's. Glassy ones have 0.15 to 0.4 of it, and some lie between.", "The hybrid's gaps of these glasses can miss those of real films by about 2 eV either way. Silica's is 9.9 eV against a measured 8.9 (Afanas'ev and Stesmans, 2000)."], "quench_ps": 14.4, "partly_crystallised": false, "density_g_cm3": 3.783, "optical_permittivity_zz": 3.02, "gap_ev": {"r2scan": 2.666, "hse06": 3.89, "dielectric_dependent_pbe0": 5.435, "dielectric_dependent_pbe0_with_vibrations": 5.326}, "cations": {"Al": {"anions_around": 4.233, "median_bond_angstrom": 1.778}, "Zn": {"anions_around": 3.533, "median_bond_angstrom": 1.958}}, "largest_force_left_ev_angstrom": 0.048, "structure_from_learned_potential": {"lattice_angstrom": [[12.055, 0.0, 0.0], [0.0, 12.055, 0.0], [0.0, 0.0, 12.055]], "sites_fractional": [["O", 0.2998, 0.7723, 0.7528], ["O", 0.2624, 0.4626, 0.0751], ["O", 0.5971, 0.3048, 0.8947], ["Zn", 0.6515, 0.7701, 0.3296], ["O", 0.8008, 0.4046, 0.0457], ["Al", 0.3001, 0.7934, 0.228], ["Al", 0.5379, 0.9821, 0.9224], ["O", 0.3552, 0.2893, 0.8621], ["O", 0.0638, 0.6871, 0.8232], ["O", 0.0952, 0.9382, 0.726], ["O", 0.307, 0.0496, 0.6498], ["Al", 0.5961, 0.9597, 0.4998], ["Al", 0.4797, 0.9005, 0.16], ["O", 0.0198, 0.5471, 0.1131], ["Al", 0.4846, 0.2231, 0.8628], ["Al", 0.541, 0.6804, 0.5163], ["O", 0.4748, 0.2331, 0.3422], ["Al", 0.01, 0.1675, 0.4601], ["O", 0.4863, 0.0458, 0.1925], ["Zn", 0.4008, 0.8435, 0.4249], ["Al", 0.6271, 0.6192, 0.7238], ["O", 0.1383, 0.4458, 0.8527], ["Zn", 0.5956, 0.8473, 0.7421], ["O", 0.435, 0.9441, 0.8237], ["O", 0.7804, 0.5974, 0.7213], ["Al", 0.9795, 0.0515, 0.227], ["O", 0.7217, 0.695, 0.9868], ["O", 0.0522, 0.3054, 0.4489], ["Zn", 0.8897, 0.4727, 0.1659], ["O", 0.9315, 0.5189, 0.8953], ["O", 0.9849, 0.9166, 0.4442], ["O", 0.8689, 0.149, 0.4773], ["Al", 0.1986, 0.1547, 0.6516], ["O", 0.6657, 0.1067, 0.3053], ["Zn", 0.0333, 0.785, 0.7032], ["O", 0.9377, 0.034, 0.8663], ["O", 0.937, 0.1281, 0.1103], ["Zn", 0.1081, 0.6341, 0.4838], ["Zn", 0.0009, 0.9728, 0.5952], ["Al", 0.3282, 0.5949, 0.0723], ["Zn", 0.2916, 0.4184, 0.7998], ["Zn", 0.0805, 0.2926, 0.7995], ["Zn", 0.349, 0.3138, 0.3753], ["O", 0.5636, 0.5581, 0.6042], ["O", 0.3087, 0.6752, 0.9544], ["Al", 0.5125, 0.0952, 0.326], ["Zn", 0.7845, 0.7972, 0.5824], ["O", 0.157, 0.7251, 0.598], ["O", 0.4759, 0.5903, 0.0914], ["O", 0.2504, 0.8284, 0.3598], ["O", 0.8817, 0.4422, 0.5159], ["O", 0.6439, 0.7396, 0.6305], ["O", 0.8159, 0.7775, 0.3312], ["Al", 0.0364, 0.2083, 0.045], ["O", 0.1508, 0.9071, 0.934], ["Zn", 0.8617, 0.2356, 0.7015], ["O", 0.1456, 0.4809, 0.514], ["Al", 0.8509, 0.9076, 0.3887], ["O", 0.8891, 0.8749, 0.6764], ["Al", 0.0405, 0.5476, 0.8018], ["Zn", 0.6067, 0.3104, 0.2855], ["Zn", 0.1823, 0.9605, 0.0816], ["O", 0.1307, 0.1081, 0.9949], ["O", 0.4439, 0.7812, 0.2501], ["Zn", 0.1026, 0.6234, 0.217], ["O", 0.5471, 0.9597, 0.6363], ["O", 0.7435, 0.9312, 0.4831], ["Al", 0.2441, 0.3365, 0.1475], ["O", 0.5615, 0.818, 0.4559], ["O", 0.557, 0.3102, 0.142], ["O", 0.7529, 0.1289, 0.7163], ["Al", 0.7135, 0.0012, 0.2097], ["Al", 0.7377, 0.1689, 0.4243], ["O", 0.0753, 0.945, 0.2044], ["O", 0.5788, 0.623, 0.3766], ["Al", 0.0703, 0.2998, 0.2963], ["Zn", 0.6904, 0.8467, 0.0123], ["O", 0.1513, 0.1443, 0.7922], ["Zn", 0.4099, 0.7782, 0.8756], ["O", 0.7321, 0.999, 0.0653], ["Zn", 0.1059, 0.4659, 0.0136], ["O", 0.6214, 0.5153, 0.8345], ["Zn", 0.5114, 0.6276, 0.2392], ["O", 0.221, 0.3399, 0.2925], ["Al", 0.8415, 0.4089, 0.3778], ["Al", 0.8773, 0.3872, 0.9236], ["Al", 0.2924, 0.6762, 0.6417], ["O", 0.4728, 0.9997, 0.4231], ["O", 0.5455, 0.7095, 0.8203], ["O", 0.031, 0.6665, 0.3499], ["O", 0.8017, 0.351, 0.8068], ["Zn", 0.5214, 0.413, 0.5728], ["O", 0.8244, 0.5394, 0.3104], ["O", 0.3162, 0.2278, 0.0926], ["O", 0.9982, 0.5223, 0.6661], ["O", 0.0988, 0.3048, 0.1338], ["O", 0.522, 0.874, 0.0197], ["Al", 0.0863, 0.0186, 0.8591], ["Zn", 0.2465, 0.907, 0.6972], ["O", 0.3843, 0.4016, 0.4994], ["Al", 0.8666, 0.5573, 0.6119], ["Zn", 0.6578, 0.3477, 0.0364], ["O", 0.3204, 0.9007, 0.1337], ["Al", 0.8838, 0.6575, 0.3718], ["Zn", 0.8088, 0.6199, 0.883], ["O", 0.6234, 0.3258, 0.6605], ["Zn", 0.8588, 0.0463, 0.9959], ["O", 0.506, 0.1546, 0.7335], ["Zn", 0.8089, 0.9854, 0.7717], ["O", 0.0957, 0.103, 0.5583], ["O", 0.7271, 0.3147, 0.3845], ["O", 0.9869, 0.292, 0.9368], ["O", 0.8706, 0.6688, 0.5191], ["O", 0.6298, 0.8821, 0.2168], ["O", 0.2983, 0.5288, 0.6812], ["O", 0.4923, 0.1151, 0.9593], ["O", 0.231, 0.3, 0.6453], ["O", 0.9377, 0.3616, 0.2781], ["Al", 0.2645, 0.4267, 0.5772], ["Al", 0.63, 0.1755, 0.6539], ["Al", 0.0239, 0.4007, 0.5605], ["O", 0.6318, 0.128, 0.517], ["Zn", 0.1855, 0.7584, 0.8965], ["Zn", 0.1068, 0.8833, 0.3521], ["O", 0.3941, 0.7077, 0.5408], ["Zn", 0.4658, 0.1806, 0.1091], ["O", 0.6685, 0.9396, 0.8567], ["O", 0.9964, 0.2978, 0.6654], ["O", 0.8497, 0.9957, 0.2714], ["O", 0.0432, 0.1496, 0.3149], ["O", 0.2514, 0.6642, 0.1814], ["Al", 0.662, 0.3834, 0.792], ["Zn", 0.2617, 0.1876, 0.9457], ["Al", 0.44, 0.0273, 0.703], ["Zn", 0.5761, 0.6228, 0.9624]]}, "structure_after_r2scan": {"lattice_angstrom": [[11.893, 0.119, 0.105], [0.119, 11.942, -0.192], [0.105, -0.192, 12.276]], "sites_fractional": [["O", 0.3013, 0.7702, 0.7537], ["O", 0.2556, 0.4625, 0.0717], ["O", 0.5944, 0.312, 0.8989], ["Zn", 0.6529, 0.7662, 0.3248], ["O", 0.7982, 0.4089, 0.0504], ["Al", 0.3005, 0.7939, 0.2262], ["Al", 0.5419, 0.9828, 0.9232], ["O", 0.3524, 0.2896, 0.8673], ["O", 0.0574, 0.6901, 0.8227], ["O", 0.0942, 0.9389, 0.7241], ["O", 0.3081, 0.0456, 0.6511], ["Al", 0.5939, 0.9617, 0.4993], ["Al", 0.4779, 0.8992, 0.1563], ["O", 0.016, 0.5408, 0.1181], ["Al", 0.4852, 0.2249, 0.8691], ["Al", 0.5434, 0.6784, 0.5117], ["O", 0.4695, 0.2339, 0.34], ["Al", 0.0116, 0.1641, 0.4585], ["O", 0.4899, 0.0436, 0.1945], ["Zn", 0.4005, 0.8425, 0.4251], ["Al", 0.6264, 0.6213, 0.7179], ["O", 0.1375, 0.4486, 0.8489], ["Zn", 0.5995, 0.851, 0.7406], ["O", 0.4367, 0.9474, 0.826], ["O", 0.7811, 0.6053, 0.722], ["Al", 0.9793, 0.0501, 0.2234], ["O", 0.7177, 0.6918, 0.9903], ["O", 0.055, 0.3023, 0.4493], ["Zn", 0.8867, 0.467, 0.1744], ["O", 0.9297, 0.5213, 0.8955], ["O", 0.9861, 0.9206, 0.4412], ["O", 0.8677, 0.1529, 0.4771], ["Al", 0.1982, 0.1534, 0.6511], ["O", 0.6643, 0.1049, 0.3104], ["Zn", 0.0304, 0.7858, 0.7046], ["O", 0.9373, 0.0377, 0.8684], ["O", 0.9368, 0.1259, 0.1104], ["Zn", 0.1108, 0.6326, 0.4856], ["Zn", 0.0033, 0.9716, 0.5937], ["Al", 0.3266, 0.5929, 0.0666], ["Zn", 0.2915, 0.4133, 0.7948], ["Zn", 0.0769, 0.2936, 0.8018], ["Zn", 0.3432, 0.3216, 0.3741], ["O", 0.5718, 0.5561, 0.5957], ["O", 0.3096, 0.6748, 0.9531], ["Al", 0.509, 0.0946, 0.3277], ["Zn", 0.7821, 0.8031, 0.5787], ["O", 0.1588, 0.7246, 0.6002], ["O", 0.476, 0.5857, 0.085], ["O", 0.2528, 0.8303, 0.3583], ["O", 0.8811, 0.442, 0.5183], ["O", 0.642, 0.7406, 0.6254], ["O", 0.8199, 0.7746, 0.3309], ["Al", 0.0348, 0.2088, 0.0473], ["O", 0.1542, 0.9086, 0.9272], ["Zn", 0.8624, 0.2377, 0.6973], ["O", 0.1494, 0.4778, 0.518], ["Al", 0.8524, 0.908, 0.3856], ["O", 0.8893, 0.8767, 0.6719], ["Al", 0.0373, 0.549, 0.7997], ["Zn", 0.6047, 0.3111, 0.2898], ["Zn", 0.1826, 0.9579, 0.0744], ["O", 0.1332, 0.1102, 0.9907], ["O", 0.4467, 0.7807, 0.243], ["Zn", 0.1051, 0.6149, 0.2182], ["O", 0.5486, 0.9618, 0.6356], ["O", 0.7432, 0.9335, 0.4802], ["Al", 0.2392, 0.3406, 0.1489], ["O", 0.5628, 0.8167, 0.4529], ["O", 0.56, 0.3105, 0.1483], ["O", 0.756, 0.1288, 0.7124], ["Al", 0.7128, 0.0003, 0.2104], ["Al", 0.7337, 0.17, 0.4288], ["O", 0.0773, 0.9408, 0.199], ["O", 0.5765, 0.6199, 0.3678], ["Al", 0.0692, 0.2971, 0.2984], ["Zn", 0.6891, 0.8418, 0.0315], ["O", 0.1475, 0.1452, 0.7886], ["Zn", 0.409, 0.7816, 0.8758], ["O", 0.7296, 0.0007, 0.0681], ["Zn", 0.1001, 0.4693, 0.006], ["O", 0.6168, 0.5181, 0.8254], ["Zn", 0.5121, 0.6234, 0.2315], ["O", 0.2172, 0.3506, 0.2921], ["Al", 0.836, 0.4079, 0.3841], ["Al", 0.8754, 0.3913, 0.9288], ["Al", 0.2954, 0.6732, 0.6421], ["O", 0.4708, 0.9998, 0.4223], ["O", 0.5481, 0.7149, 0.8168], ["O", 0.0348, 0.6541, 0.3535], ["O", 0.8027, 0.349, 0.814], ["Zn", 0.5288, 0.4083, 0.5705], ["O", 0.8199, 0.5371, 0.3175], ["O", 0.3177, 0.2295, 0.0963], ["O", 0.9974, 0.5239, 0.666], ["O", 0.0963, 0.2982, 0.1422], ["O", 0.5214, 0.8757, 0.0171], ["Al", 0.088, 0.0212, 0.8563], ["Zn", 0.2471, 0.903, 0.6935], ["O", 0.3899, 0.3994, 0.5004], ["Al", 0.8669, 0.5618, 0.6114], ["Zn", 0.6533, 0.3535, 0.039], ["O", 0.3195, 0.901, 0.1347], ["Al", 0.8861, 0.6542, 0.3749], ["Zn", 0.8057, 0.625, 0.8795], ["O", 0.626, 0.3239, 0.6645], ["Zn", 0.8563, 0.044, 0.9964], ["O", 0.5069, 0.1556, 0.7402], ["Zn", 0.8111, 0.9884, 0.773], ["O", 0.0977, 0.1012, 0.5556], ["O", 0.7188, 0.3168, 0.3934], ["O", 0.9918, 0.3002, 0.9453], ["O", 0.8718, 0.6702, 0.5193], ["O", 0.6364, 0.8743, 0.2085], ["O", 0.3028, 0.5272, 0.6825], ["O", 0.4956, 0.1184, 0.9631], ["O", 0.2371, 0.2983, 0.6472], ["O", 0.932, 0.355, 0.2838], ["Al", 0.2687, 0.4237, 0.5799], ["Al", 0.6295, 0.1725, 0.6562], ["Al", 0.0257, 0.3996, 0.5617], ["O", 0.6268, 0.1289, 0.5195], ["Zn", 0.1853, 0.7551, 0.8898], ["Zn", 0.1098, 0.8923, 0.3467], ["O", 0.3949, 0.7064, 0.54], ["Zn", 0.4686, 0.1804, 0.1149], ["O", 0.6719, 0.9434, 0.8541], ["O", 0.999, 0.2995, 0.6661], ["O", 0.8505, 0.9922, 0.2691], ["O", 0.0449, 0.1445, 0.3147], ["O", 0.2517, 0.6641, 0.1787], ["Al", 0.6617, 0.3824, 0.7945], ["Zn", 0.2644, 0.1904, 0.9517], ["Al", 0.4401, 0.0284, 0.7083], ["Zn", 0.5723, 0.6229, 0.955]]}, "run_times": ["r²SCAN and HSE06 on the channel in our DFT code, 2 runs (3 to 12 atoms): 8 to 30 s each on 16 vCPUs (AMD EPYC, Intel Xeon).", "melt, quench and vibrations of the glass with PET-MAD, 6 runs (135 atoms): 1,698 to 4,208 s each on 4 vCPUs (AMD EPYC, Intel Xeon).", "r²SCAN relaxation of the glass in our DFT code, 6 runs (135 atoms): 118 to 865 s each on 16 vCPUs (AMD EPYC, Intel Xeon).", "levels of the glass in our DFT code, once with HSE06 and twice with dielectric-dependent PBE0, 6 runs (135 atoms): 339 to 530 s each on 16 vCPUs (AMD EPYC).", "melt and quench of the film with PET-MAD, 16 runs (156 atoms): 2,722 to 3,542 s each on 4 vCPUs (AMD EPYC).", "relaxation of the sheet on the film with PET-MAD and D3, 16 runs (192 atoms): 444 to 958 s each on 4 vCPUs (AMD EPYC).", "r²SCAN+rVV10 relaxation of the stack in our DFT code, 16 runs (192 atoms): 67 to 152 s each on 16 vCPUs (AMD EPYC, Intel Xeon)."]}